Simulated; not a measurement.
{"property": "binding of a point defect to a dislocation", "host": "AlAs", "host_structure": "zinc-blende", "dislocation": "30° Shockley partial", "burgers_vector": "1/6⟨112⟩, 2.32 Å long", "line": "⟨110⟩", "glide_plane": "{111}", "core": "Al core", "form": "glide set, with its core atoms paired along the line", "defect": "Cu in place of Al", "series": ["Substitutes for Al, and its vacancy, at the 30° Shockley partial (Al core) in AlAs, by defect", "Cu in place of Al at the dislocations of AlAs, by dislocation"], "definition": "The defect's energy in the perfect crystal less that at its best place found at the core, each over the same cell without it, so that a positive value means attraction. The defect is defined by the atoms added and removed, and may take any shape. The main value has the Fermi level at the middle of each method's own gap, and on each side the charge that HSE06 makes stable there, among those found. The cores' own bands keep their filling.", "cell": "A periodic cell of 576 atoms, 16.1 Å long along the line, has two straight dislocations of opposite sign, joined by a ribbon of intrinsic stacking fault. Each lies 19 Å from the nearest other, and the cell was strained to cancel its mean stress, except along the line. The two cores are chemically unlike, and can carry opposite charges, which shifts each one's electrostatic potential. One dislocation takes the defect.", "method": "Plane-wave PAW DFT in our DFT code, at 0 K, with no vibrations or spin–orbit coupling. Every run has a cutoff of 330 eV (the middle of its fade, and below the program's default for many elements), with our DFT code's larger frozen core for As, and Gaussian smearing of 0.01 eV. r²SCAN relaxed the structures, at its own lattice. The values in HSE06 and a dielectric-dependent r²SCAN hybrid (12.1% exact exchange, which is 1/ε∞ in r²SCAN) are single points on those. Each supercell's energy follows our DFT code's search for lower electronic states, magnetic ones included. The reference is a perfect supercell of 576 atoms with the same length along the line. Forces are under 0.02 eV/Å, at the k-point (¼, ¼, ¼). Charged cells have Kumagai and Oba's correction, with r²SCAN's static permittivity (a mean of 10.3), and the two cells are aligned by the potential at the atoms farthest from the cores. A charge counts only where our own test finds its carriers bound to the defect, and not spread through the cell or along a core. A carrier that only a hybrid's own relaxation would trap is missed.", "search": "At the core the learned potential PET-MAD made 62 relaxations, from unlike sites and from random leaps. At each charge of the main search another learned potential relaxed 42 starts. DFT relaxed 38 structures: the lowest of those and some sites picked for their strain or bonding, and at other charges its own lowest and some with a bond opened, and some for their likeness to the crystal's best. The perfect crystal was searched likewise, with 7 in DFT.", "known_errors": "This kind of calculation missed its small check against measurements. In Si, r²SCAN binds neutral O 44% and neutral B 90% more strongly than measured, and neutral Au 53% more weakly, though measurements average over sites. A weaker check of sites, mostly against images of nitride alloys, passed with 9 of 10: in eight cases in GaN, AlN and diamond (four from one experiment) r²SCAN puts the solute on the observed side of the core, as its size alone would, and in GaN it picks the dislocation that gathers more Al, but not the one that gathers more Mg. Binding energies in other hosts, and the charge levels, are unchecked. In 15 repeats, a cell with 1.8 times the atoms changed r²SCAN's binding by 0.025 eV (3%) on average, and by up to 0.08 eV (20%) for a charged dopant in GaAs. In 5, a longer line changed it by 0.016 eV (1%) on average. In 29 random cases, two searches from different seeds, one twice as wide and neither with exchanges of atoms, gave main values within 0.05 eV in 25. For a vacancy and an interstitial in SiC they differed by 0.6 and 0.7 eV (19 and 66%). In 6 cases the energy at some charge differed by over 0.1 eV, so the other charges and the levels are less sure. On 67 bindings in 14 semiconductors, r²SCAN in VASP differed by 0.024 eV (2%) on average, and at most by 0.18 eV (43%), for Cu in InP. That leaves out five in which VASP ended in another spin state, and those in which it gave no value. In 58 tests of r²SCAN, PBEsol and RPBE on small cells, these settings gave forces within 0.5% of those at 600 eV with the default cores.", "charge": {"at_the_core": 0, "in_the_perfect_crystal": -1}, "binding_energy_eV": {"r²SCAN": 1.42, "HSE06": 1.57, "dielectric-dependent r²SCAN hybrid": 1.52}, "agreement": "All find attraction. They span 0.15 eV, or 10% of their mean size.", "by_charge": {"+3": {"r²SCAN at the core": "3 As at 2.30–2.37 Å, 1.0 μB, but not stable while the clean core is neutral, so the core itself may hold these carriers", "r²SCAN in the perfect crystal": "not calculated"}, "+2": {"r²SCAN at the core": "3 As + 1 Al at 2.32–2.72 Å, 0.0 μB", "r²SCAN in the perfect crystal": "leaves holes in a band"}, "+1": {"r²SCAN at the core": "3 As + 1 Al at 2.31–2.74 Å, 1.0 μB", "r²SCAN in the perfect crystal": "4 As at 2.40–2.41 Å, 3.0 μB", "binding_eV": {"r²SCAN": 2.56, "HSE06": 2.93}}, "0": {"r²SCAN at the core": "3 As + 1 Al at 2.31–2.75 Å, 0.0 μB", "r²SCAN in the perfect crystal": "4 As at 2.37–2.43 Å, 2.0 μB", "binding_eV": {"r²SCAN": 1.91, "HSE06": 2.14}}, "−1": {"r²SCAN at the core": "4 As at 2.40–2.48 Å, 1.0 μB, and metastable, as freeing carriers to a band gains 0.23 eV", "r²SCAN in the perfect crystal": "4 As at 2.40 Å, 1.0 μB"}, "−2": {"r²SCAN at the core": "4 As at 2.40–2.45 Å, 0.0 μB, but not stable while the clean core is neutral, so the core itself may hold these carriers", "r²SCAN in the perfect crystal": "4 As at 2.38–2.39 Å, 0.0 μB"}}, "charge_levels": {"about": "Transitions between the charges that count, in eV above the perfect crystal's valence edge, so with no shallow, hydrogen-like ones. HSE06 has only the charges that r²SCAN makes stable, or nearly so, in or near its gap, at the core or in the crystal. The core's are given only within the window in which the clean core stays neutral, as judged by the clean array's bands and by opening a bond to trap two carriers.", "r²SCAN": {"crystal's_gap": 1.81, "in_the_perfect_crystal": {"+1/0": 0.06, "0/−1": 0.41, "−1/−2": 0.95}, "window": [0.69, 1.4], "at_the_core": "none found", "binding_eV_with_the_Fermi_level_at_the_window's_ends": [1.67, 0.48]}, "HSE06": {"crystal's_gap": 2.09, "in_the_perfect_crystal": {"+1/0": 0.08, "0/−1": 0.47, "−1/−2": 1.05}, "window": [0.86, 1.83], "at_the_core": {"+2/0": 0.92}, "binding_eV_with_the_Fermi_level_at_the_window's_ends": [1.87, 0.0]}}, "by_place": {"about": "r²SCAN's binding at each unlike place that it relaxed, with the charge 0 there and in the perfect crystal. It leaves out 2 where the defect didn't hold that charge or the other dislocation changed, which may be lower.", "columns": ["x from the core's middle (Å)", "y", "the clean site's volume (% over the crystal's)", "nearest atoms", "binding (eV)"], "rows": [[0.2, 0.6, 1.9, "3 As + 1 Al at 2.31–2.75 Å, with 0 μB, for 2 in the crystal", 1.91], [0.0, 0.6, 0.9, "3 As + 1 Al at 2.31–2.76 Å, with 0 μB, for 2 in the crystal", 1.9], [0.1, 0.6, 1.9, "3 As at 2.31–2.32 Å, with 0 μB, for 2 in the crystal", 1.89], [0.1, 0.6, 0.9, "3 As at 2.31–2.32 Å, with 0 μB, for 2 in the crystal", 1.89], [-1.1, 3.7, -4.9, "4 As at 2.35–2.39 Å, with 0 μB, for 2 in the crystal", 1.04], [1.9, -3.0, 3.7, "4 As at 2.39–2.43 Å, with 0 μB, for 2 in the crystal", 1.0], [1.9, -3.0, 4.5, "4 As at 2.39–2.44 Å, with 0 μB, for 2 in the crystal", 0.96]]}, "structures_in_r²SCAN": {"about": "Of the main states. Atoms are given in Å from the guest, with z along the line, and at the core y normal to {111}. The crystal's nearest neighbours are 2.46 Å apart. A Löwdin charge depends on its basis, and suits only a comparison of the two places.", "clean_core": {"period_ang": 8.03, "in_8.03_ang_of_line": {"rings_of_3_4_5_or_7_atoms": {"5": 3}, "atoms_without_their_four_usual_neighbours": {"Al bonded to 1 Al and 3 As": 2}}, "shortest_and_longest_bonds_ang": {"Al–As": [2.41, 2.56], "Al–Al": [2.59, 2.59]}, "least_and_greatest_bond_angle_deg": [87, 128]}, "at_the_core": {"ang_from_the_core's_middle": 0.6, "side": "the extra half-plane's (compressed)", "clean_site's_Voronoi_volume_percent_over_the_crystal's": 1.9, "clean_site's_neighbours": {"Al": 1, "As": 3}, "electron's_potential_energy_at_the_clean_site_over_the_far_atoms'_eV": 0.93, "nearest_atoms": "3 As + 1 Al at 2.31–2.75 Å", "ang_off_its_site": 0.23, "host_atoms_that_moved_over_0.3_bonds": 0, "Lowdin_charge_e": 0.73, "moment_added_to_the_cell_muB": 0.0, "atoms": ["Cu 0.00 0.00 0.00", "As -2.04 -1.08 0.13", "As -0.01 2.31 -0.39", "As 1.87 -1.06 -1.02", "Al -0.23 -0.03 2.74", "Al 3.15 -0.28 0.94", "As 1.95 -1.08 2.95", "Al -1.20 3.18 1.53", "Al -3.12 -0.23 -2.03", "Al 2.24 3.10 -0.65", "Al -3.41 -0.28 1.96", "Al -1.86 -3.52 0.27", "Al -1.13 3.06 -2.39", "Al 1.75 -3.48 -1.32", "As -0.07 2.29 3.49", "As 3.37 2.18 1.30", "Al 3.19 -0.26 -2.88"]}, "in_the_perfect_crystal": {"nearest_atoms": "4 As at 2.40 Å", "ang_off_its_site": 0.01, "host_atoms_that_moved_over_0.3_bonds": 0, "Lowdin_charge_e": 0.82, "moment_added_to_the_cell_muB": 1.0, "guest's_Hirshfeld_moment_muB": 0.3, "charge_correction_eV": 0.08, "atoms": ["Cu 0.00 0.00 0.00", "As -2.28 -0.75 0.05", "As 1.13 -0.84 1.94", "As 1.18 -0.75 -1.95", "As -0.03 2.40 -0.07", "Al 1.17 -3.19 -1.98", "Al -2.30 -3.19 0.03", "Al -1.15 3.24 1.94", "Al 2.27 3.24 -0.03", "Al 3.42 -0.03 1.99", "Al 0.02 -0.03 3.96", "Al -3.45 0.01 -1.95", "Al 0.03 0.01 -3.97", "Al 1.18 -3.26 2.04", "Al -3.50 -0.01 2.00", "Al 3.48 -0.01 -2.04", "Al -1.16 3.30 -2.02"]}}, "run_times": ["r²SCAN relaxation of the host alone in the dipole's cell, with a search for lower electronic states, in our DFT code (576 atoms): 28 s on one H100.", "a search of a defect's sites and shapes, with the learned potential PET-MAD, 2 runs (576 atoms): 185 to 235 s each on 16 vCPUs (AMD EPYC).", "r²SCAN relaxation of the defect in the dipole's cell, with a search for lower electronic states, in our DFT code, 38 runs (576 atoms): 47 to 189 s each on one H100.", "relaxations with a learned potential, and not DFT, 11 runs (576 atoms): 3 to 11 s each on one shared H100.", "r²SCAN relaxation of the host after the guest has left, in the dipole's cell, with a search for lower electronic states, in our DFT code, 3 runs (576 atoms): 36 to 139 s each on one H100.", "HSE06 single point of the defect in the dipole's cell, with a search for lower electronic states, in our DFT code, 5 runs (576 atoms): 64 to 75 s each on one H100.", "HSE06 single point of the host alone in the dipole's cell, with a search for lower electronic states, in our DFT code (576 atoms): 48 s on one H100.", "r²SCAN relaxation of carriers that the clean core traps, in the dipole's cell, with a search for lower electronic states, in our DFT code, 2 runs (576 atoms): 27 to 141 s each on one H100.", "HSE06 single point of carriers that the clean core traps, in the dipole's cell, with a search for lower electronic states, in our DFT code (576 atoms): 49 s on one H100.", "dielectric-dependent r²SCAN hybrid single point of the defect in the dipole's cell, with a search for lower electronic states, in our DFT code (576 atoms): 84 s on one H100.", "dielectric-dependent r²SCAN hybrid single point of the host alone in the dipole's cell, with a search for lower electronic states, in our DFT code (576 atoms): 67 s on one H100.", "r²SCAN relaxation of the host alone in the perfect supercell, with a search for lower electronic states, in our DFT code (576 atoms): 24 s on one H100.", "r²SCAN relaxation of the defect in the perfect supercell, with a search for lower electronic states, in our DFT code, 7 runs (576 atoms): 39 to 397 s each on one H100.", "HSE06 single point of the defect in the perfect supercell, with a search for lower electronic states, in our DFT code, 4 runs (576 atoms): 60 to 100 s each on one H100.", "HSE06 single point of the host alone in the perfect supercell, with a search for lower electronic states, in our DFT code (576 atoms): 50 s on one H100.", "dielectric-dependent r²SCAN hybrid single point of the defect in the perfect supercell, with a search for lower electronic states, in our DFT code (576 atoms): 118 s on one H100.", "dielectric-dependent r²SCAN hybrid single point of the host alone in the perfect supercell, with a search for lower electronic states, in our DFT code (576 atoms): 72 s on one H100."]}